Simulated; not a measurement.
{"formula": "Ca3MnNi8", "space_group": "R3m", "property": "Bader charges", "method": {"name": "r²SCAN, with Bader's analysis of the density", "program": "our DFT code", "known_error": "In our tests on over 100 crystals, our DFT code's and VASP's mean charges of an element differed by 0.01 e in the median, and by about 0.3 e at most, in perchlorates, where our DFT code's match a calculation with all the electrons."}, "notes": ["Sites are numbered by element in the order of the structure's list, and are given only where an element's atoms differ by 0.05 e or more.", "A Bader charge is not an oxidation state: in a salt it's usually smaller, and in an alloy it also counts how the atoms share the space.", "Our own script averages the atoms' charges, and gives any maximum of the density on a bond between two like atoms of a non-metal or metalloid to those atoms.", "Electrons between the atoms, as in an electride, count as an atom's unless the density has a maximum there.", "The remaining notes are on the crystal's structure and ground state.", "r²SCAN can give a metal moments that are too large, or that the real one lacks, and can choose the wrong order."], "structure": {"cell": {"a": 4.946, "c": 24.306}, "sites": [["Ca", "3a", 0, 0, 0], ["Ca", "3a", 0, 0, 0.1268], ["Ca", "3a", 0, 0, 0.5054], ["Mn", "3a", 0, 0, 0.6283], ["Ni", "3a", 0, 0, 0.3139], ["Ni", "3a", 0, 0, 0.8145], ["Ni", "9b", 0.1654, 0.8346, 0.9008], ["Ni", "9b", 0.1696, 0.8304, 0.3947]], "relaxed_in": "r²SCAN", "starting_structure": "a calculated one from the Alexandria database"}, "values": {"mean_charges_e": {"Ca": 1.25, "Mn": 0.59, "Ni": -0.54}, "charges_of_unlike_sites_e": {"Ni1": -0.45, "Ni2": -0.64, "Ni3": -0.53, "Ni4": -0.56}, "mean_basin_volumes_Å3": {"Ca": 12.0, "Mn": 14.0, "Ni": 15.2}}, "ground_state": {"method": "r²SCAN", "program": "our DFT code", "energy_above_hull_meV_per_atom": 37, "magnetic_order": "ferromagnetic"}, "run_times": {"this_property": ["Our DFT code, r²SCAN single point with Bader charges (12 atoms, 512 k-points, spin-polarised): 65 s on 16 vCPUs (AMD EPYC)."]}}